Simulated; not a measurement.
{"material": "amorphous SiO₂/largely crystalline HfO₂ with an oxide layer of 50% B and 50% Mo", "family": "dipole layers between amorphous silica and largely crystalline hafnia", "design": {"dopant": "Mo", "codopant": "B", "share": 50}, "added_cations_1e14_per_cm2": {"B": 3.63, "Mo": 3.63}, "method": "Learned potentials made this structure. NEP89 quenched the two films, and PET-MAD relaxed them, and then, with every mass set to 25 u, melted the middle of the stack at 5000 K, held it at 3200 K for 4.5 ps, cooled it to 1400 K in 9 ps and then to 100 K, and relaxed it. r²SCAN at 500 eV (PAW, Γ point, dipole correction) then relaxed it for up to 12 steps, towards 0.12 eV/Å. Atoms tagged 0 stayed where the potentials put them, and those tagged 2 moved as one body. The undoped stacks' and crystalline oxides' values were calculated beforehand in the DFT code, with the same PAW files. A threshold shift is the vacuum step of a blank, which is the same stack with a layer of HfO₂, less this stack's.", "check_against_measurements": "This method missed its check: for six elements, differences between mean shifts were 0.32 V off, where 0.25 was allowed and predicting no change gives 0.44. That supports a large change's direction, and not its size. The other quantities are unchecked. No measured shift was compared for B. No measured shift was compared for Mo.", "limits": "There is no silicon channel, gate metal or fixed charge, and the layer was put at the interface by hand. The potentials have no explicit long-range electrostatics. PET-MAD's energies favour large dipoles more than r²SCAN's do, so it probably exaggerates differences between layers. The slab's free faces can set its gap. The melt's height is fixed by an assumed volume for each oxide, which the added thickness mostly repeats.", "note": "This is one small glass. Its step scatters from glass to glass by 0.6 to 1.2 V, depending on the layer, so only the mean of many is a prediction. A state's shares are as the DFT code divides it among the atoms, and another division would give other shares.", "zero_of_the_shifts": "The blank only adds HfO₂ to HfO₂, which should shift nothing, yet its vacuum step lies 0.26 ± 0.05 V from that of the stack with no layer, for an unknown cause. So the zero of these shifts is unsure by about that much, and those from the blank were mostly more negative than the measured ones. This layer's mean shift is negative from the blank and positive from the stack with no layer, so the calculation doesn't show which way it moves a threshold.", "threshold_shift_of_all_cells_V": {"mean": -0.224, "standard_error": 0.072, "cells": 122, "mean_from_the_stack_with_no_layer": 0.048}, "r2SCAN": {"vacuum_step_hafnia_less_silica_eV": -2.503, "slab_gap_eV": 1.852, "highest_filled_state_shares": {"O": 0.95, "Si": 0.01, "Hf": 0.03, "Mo": 0.02, "B": 0.0}, "lowest_empty_state_shares": {"O": 0.37, "Si": 0.0, "Hf": 0.03, "Mo": 0.58, "B": 0.01}, "threshold_shift_V": 0.5, "largest_force_left_eV_per_angstrom": 0.113, "dopants": {"B": {"effective_coordination_number": 2.91, "oxygen_bond_angstrom": 1.368, "share_of_its_oxygens_on_Si": 0.27, "share_of_its_oxygens_on_Hf": 0.45}, "Mo": {"effective_coordination_number": 4.17, "oxygen_bond_angstrom": 1.805, "share_of_its_oxygens_on_Si": 0.32, "share_of_its_oxygens_on_Hf": 0.37}}, "Si_O_Si_bridges": 41, "oxygens_on_one_Si": 14, "O_O_bonds": 0}, "structure_from_the_learned_potentials": {"cell_angstrom": [10.5, 10.5, 31.0], "elements": "O O Si O Si Si Si O O O O Si O O O O O O O Si O Si O Si O Si Si O O Si O Si O O O O O Si O O Si O Si Si O O Si O O O O Si Si O O O Si O Si O O O O O O O O Si O Si Si O Hf O O Hf O Hf O O Hf O Hf O O O O O Hf Hf O O Hf O O O O Hf O O Hf O O O O O O O Hf Hf O O O O Hf O Hf O Hf Hf O O Hf Hf Hf O O Hf O O Hf O Hf O O O O Hf O Hf O O O O O O O O O O Mo B O O O O Mo O Mo Mo B O O O B O O O B O", "tags": "01110001101101101001010101101101101111000100010111111011000110001001110122111111122221211221121121211211112212212122222112221121222221112211212111111111111111111111111111", "positions_angstrom": [[1.367, 3.552, 9.53], [1.385, 4.801, 11.86], [6.735, 5.071, 10.067], [5.574, 2.738, 12.868], [2.68, 0.043, 7.735], [1.785, 3.06, 8.034], [7.221, 2.867, 6.419], [4.792, 7.096, 13.27], [8.837, 8.444, 11.053], [1.906, 1.447, 7.967], [6.379, 8.478, 11.62], [5.232, 7.368, 11.748], [5.672, 4.278, 9.122], [0.207, 9.507, 12.496], [5.804, 6.072, 10.958], [3.459, 10.0, 9.081], [4.858, 6.26, 15.958], [0.466, 3.497, 7.109], [2.461, 7.602, 9.06], [0.348, 3.557, 15.95], [6.526, 1.433, 6.018], [0.048, 2.32, 13.174], [8.234, 2.994, 7.771], [7.538, 9.388, 11.018], [9.153, 5.465, 7.041], [8.356, 4.071, 12.363], [4.448, 0.027, 14.222], [6.089, 9.77, 7.252], [7.618, 0.195, 11.955], [3.992, 2.437, 12.808], [8.081, 5.749, 9.359], [10.424, 8.62, 11.202], [0.234, 3.445, 14.334], [5.876, 3.805, 6.632], [0.023, 0.987, 14.052], [1.151, 2.226, 11.992], [5.916, 9.873, 13.844], [1.827, 3.428, 11.124], [10.291, 7.312, 8.354], [7.688, 7.738, 7.829], [4.943, 3.433, 7.942], [8.386, 0.716, 18.144], [8.811, 6.591, 8.162], [9.366, 3.856, 6.889], [3.839, 0.305, 6.587], [3.878, 8.076, 11.157], [5.399, 0.698, 6.984], [3.408, 3.1, 11.418], [9.234, 2.714, 12.331], [4.749, 1.233, 15.273], [7.067, 6.994, 14.667], [0.339, 5.902, 12.395], [7.343, 0.123, 13.564], [5.242, 8.067, 9.042], [7.426, 4.016, 11.058], [0.607, 6.417, 13.926], [3.756, 8.474, 9.613], [8.5, 3.417, 5.499], [6.584, 8.789, 8.419], [3.33, 3.129, 14.136], [0.539, 7.145, 11.396], [1.533, 9.385, 7.438], [3.312, 3.668, 7.732], [7.314, 9.8, 9.468], [7.166, 8.519, 18.043], [0.505, 9.265, 9.831], [5.182, 1.82, 8.174], [10.196, 9.916, 13.976], [3.811, 0.804, 12.914], [9.315, 2.045, 18.173], [1.046, 8.33, 8.617], [3.379, 8.137, 17.504], [8.478, 9.593, 23.966], [4.98, 0.528, 25.494], [3.421, 0.98, 19.883], [10.126, 7.825, 21.351], [10.197, 9.295, 19.96], [6.68, 7.989, 21.395], [8.518, 9.191, 21.875], [5.069, 1.556, 21.681], [10.27, 2.681, 21.331], [10.226, 5.461, 23.685], [1.474, 4.342, 23.97], [3.228, 0.205, 23.682], [3.227, 5.452, 23.676], [0.068, 4.014, 19.863], [10.228, 0.21, 23.674], [6.645, 4.442, 20.042], [4.913, 5.371, 20.223], [6.728, 6.928, 25.067], [1.476, 0.527, 25.495], [5.722, 8.938, 16.271], [2.118, 9.337, 16.376], [1.474, 2.969, 25.445], [4.788, 9.408, 21.648], [6.045, 7.069, 19.502], [4.973, 2.97, 25.449], [1.449, 10.471, 19.9], [3.226, 2.926, 23.488], [10.174, 5.021, 16.289], [6.772, 2.862, 21.342], [8.475, 5.78, 25.501], [5.252, 10.01, 18.35], [1.525, 4.044, 21.887], [1.532, 9.32, 21.798], [1.485, 1.548, 21.385], [10.227, 8.184, 23.488], [6.727, 8.182, 23.484], [8.594, 0.004, 20.0], [10.228, 6.931, 25.073], [4.978, 5.779, 25.49], [7.957, 6.282, 18.309], [10.228, 2.934, 23.487], [8.57, 4.039, 21.742], [3.228, 6.925, 25.063], [3.228, 8.178, 23.48], [10.229, 1.677, 25.068], [6.729, 0.209, 23.677], [6.728, 1.675, 25.072], [3.264, 2.61, 21.401], [1.531, 6.74, 21.681], [8.479, 0.527, 25.494], [1.477, 9.592, 23.966], [3.228, 1.675, 25.073], [1.533, 5.314, 20.261], [8.451, 1.527, 21.32], [8.477, 8.222, 25.44], [3.161, 7.96, 21.473], [4.977, 8.22, 25.438], [8.48, 2.969, 25.442], [4.977, 4.337, 23.97], [6.728, 5.457, 23.678], [8.478, 4.344, 23.972], [4.307, 2.917, 17.254], [2.383, 0.943, 16.14], [4.898, 6.766, 21.675], [1.48, 8.221, 25.439], [4.979, 9.591, 23.966], [8.275, 6.772, 21.161], [8.704, 5.096, 19.721], [1.48, 5.78, 25.496], [1.386, 10.151, 18.005], [6.722, 2.93, 23.491], [10.386, 6.458, 19.807], [10.302, 1.456, 19.487], [3.541, 9.338, 14.829], [0.526, 9.09, 15.078], [1.898, 3.602, 16.365], [4.96, 4.062, 21.859], [1.169, 7.368, 16.794], [10.483, 6.752, 15.678], [6.708, 2.764, 13.612], [9.052, 7.538, 15.976], [3.197, 6.638, 19.484], [6.754, 9.709, 20.299], [8.511, 3.325, 18.703], [3.371, 2.407, 15.941], [2.921, 8.909, 19.691], [5.16, 0.323, 20.04], [5.5, 7.488, 14.993], [6.049, 9.168, 17.535], [10.107, 2.393, 16.807], [3.268, 4.097, 19.963], [6.258, 1.636, 19.618], [7.074, 7.242, 18.553], [7.292, 1.635, 14.133], [9.308, 5.372, 12.378], [7.41, 3.947, 13.681], [3.172, 7.89, 18.764], [8.58, 9.772, 14.179]]}, "structure_after_r2SCAN": {"cell_angstrom": [10.5, 10.5, 31.0], "elements": "O O Si O Si Si Si O O O O Si O O O O O O O Si O Si O Si O Si Si O O Si O Si O O O O O Si O O Si O Si Si O O Si O O O O Si Si O O O Si O Si O O O O O O O O Si O Si Si O Hf O O Hf O Hf O O Hf O Hf O O O O O Hf Hf O O Hf O O O O Hf O O Hf O O O O O O O Hf Hf O O O O Hf O Hf O Hf Hf O O Hf Hf Hf O O Hf O O Hf O Hf O O O O Hf O Hf O O O O O O O O O O Mo B O O O O Mo O Mo Mo B O O O B O O O B O", "tags": "01110001101101101001010101101101101111000100010111111011000110001001110122111111122221211221121121211211112212212122222112221121222221112211212111111111111111111111111111", "positions_angstrom": [[1.367, 3.552, 9.53], [1.448, 4.838, 11.856], [6.746, 5.061, 10.066], [5.63, 2.819, 12.842], [2.68, 0.043, 7.735], [1.785, 3.06, 8.034], [7.221, 2.867, 6.419], [4.894, 7.145, 13.303], [8.853, 8.449, 11.074], [1.906, 1.447, 7.967], [6.38, 8.513, 11.598], [5.261, 7.378, 11.745], [5.672, 4.278, 9.122], [0.245, 9.535, 12.493], [5.837, 6.066, 10.982], [3.459, 10.0, 9.081], [5.38, 6.434, 15.992], [0.466, 3.497, 7.109], [2.461, 7.602, 9.06], [0.471, 3.632, 15.927], [6.526, 1.433, 6.018], [0.123, 2.363, 13.174], [8.234, 2.994, 7.771], [7.561, 9.399, 11.012], [9.153, 5.465, 7.041], [8.417, 4.078, 12.316], [4.546, 0.092, 14.163], [6.089, 9.77, 7.252], [7.697, 0.213, 11.938], [4.055, 2.495, 12.765], [8.081, 5.749, 9.359], [10.438, 8.638, 11.208], [0.301, 3.503, 14.324], [5.876, 3.805, 6.632], [0.152, 1.034, 14.058], [1.223, 2.268, 11.993], [6.012, 9.919, 13.805], [1.876, 3.465, 11.106], [10.291, 7.312, 8.354], [7.688, 7.738, 7.829], [4.943, 3.433, 7.942], [8.668, 0.708, 18.18], [8.811, 6.591, 8.162], [9.366, 3.856, 6.889], [3.839, 0.305, 6.587], [3.888, 8.055, 11.158], [5.399, 0.698, 6.984], [3.462, 3.148, 11.377], [9.296, 2.72, 12.336], [4.848, 1.292, 15.212], [7.324, 7.357, 14.422], [0.382, 5.929, 12.37], [7.444, 0.183, 13.545], [5.242, 8.067, 9.042], [7.467, 3.992, 11.028], [0.603, 6.459, 13.909], [3.756, 8.474, 9.613], [8.5, 3.417, 5.499], [6.584, 8.789, 8.419], [3.377, 3.159, 14.096], [0.579, 7.176, 11.386], [1.533, 9.385, 7.438], [3.312, 3.668, 7.732], [7.314, 9.8, 9.468], [7.322, 8.511, 17.954], [0.505, 9.265, 9.831], [5.182, 1.82, 8.174], [10.294, 9.971, 13.981], [3.905, 0.852, 12.855], [9.551, 2.066, 18.204], [1.046, 8.33, 8.617], [3.584, 8.175, 17.478], [8.79, 9.606, 23.979], [5.292, 0.542, 25.506], [3.732, 1.002, 19.922], [10.454, 7.869, 21.366], [10.496, 9.353, 20.007], [6.995, 7.978, 21.405], [8.816, 9.205, 21.892], [5.382, 1.586, 21.704], [10.573, 2.726, 21.321], [10.537, 5.474, 23.697], [1.785, 4.355, 23.983], [3.54, 0.218, 23.694], [3.538, 5.466, 23.688], [0.38, 4.066, 19.852], [10.54, 0.223, 23.686], [6.946, 4.509, 20.088], [5.207, 5.406, 20.247], [7.04, 6.942, 25.079], [1.788, 0.54, 25.507], [5.898, 9.159, 16.222], [2.274, 9.366, 16.334], [1.785, 2.982, 25.457], [5.084, 9.456, 21.661], [6.325, 7.097, 19.531], [5.284, 2.984, 25.461], [1.748, 10.512, 19.881], [3.537, 2.94, 23.501], [10.315, 5.094, 16.298], [7.094, 2.898, 21.342], [8.787, 5.794, 25.513], [5.51, 10.07, 18.398], [1.827, 4.076, 21.893], [1.837, 9.342, 21.821], [1.776, 1.59, 21.387], [10.538, 8.197, 23.5], [7.038, 8.195, 23.496], [8.879, 0.043, 20.047], [10.539, 6.944, 25.085], [5.289, 5.792, 25.502], [8.24, 6.335, 18.347], [10.54, 2.947, 23.499], [8.884, 4.076, 21.761], [3.54, 6.939, 25.076], [3.539, 8.191, 23.492], [10.54, 1.69, 25.081], [7.04, 0.223, 23.689], [7.04, 1.688, 25.084], [3.565, 2.63, 21.411], [1.857, 6.762, 21.698], [8.79, 0.54, 25.507], [1.789, 9.605, 23.978], [3.539, 1.689, 25.085], [1.844, 5.347, 20.262], [8.771, 1.552, 21.379], [8.788, 8.236, 25.452], [3.46, 7.994, 21.476], [5.288, 8.234, 25.45], [8.791, 2.982, 25.455], [5.288, 4.351, 23.982], [7.04, 5.47, 23.691], [8.789, 4.357, 23.984], [4.41, 2.917, 17.219], [2.471, 0.967, 16.07], [5.196, 6.798, 21.709], [1.791, 8.234, 25.451], [5.29, 9.605, 23.978], [8.59, 6.79, 21.192], [9.006, 5.148, 19.742], [1.791, 5.793, 25.508], [1.633, 10.184, 18.01], [7.034, 2.944, 23.504], [10.695, 6.513, 19.839], [10.584, 1.502, 19.49], [3.676, 9.384, 14.794], [0.642, 9.131, 15.069], [2.018, 3.656, 16.341], [5.263, 4.086, 21.872], [1.367, 7.42, 16.748], [10.608, 6.83, 15.683], [6.766, 2.825, 13.579], [9.188, 7.609, 16.043], [3.5, 6.678, 19.476], [7.062, 9.687, 20.303], [8.759, 3.31, 18.846], [3.464, 2.434, 15.9], [3.187, 8.933, 19.692], [5.473, 0.333, 20.097], [5.757, 7.68, 14.916], [6.246, 9.25, 17.494], [10.24, 2.475, 16.81], [3.572, 4.119, 19.984], [6.62, 1.624, 19.676], [7.307, 7.271, 18.529], [7.342, 1.692, 14.1], [9.365, 5.377, 12.303], [7.482, 4.003, 13.645], [3.429, 7.928, 18.744], [8.68, 9.873, 14.209]]}, "run_times": ["melt and quench of 2 cells with the learned potential PET-MAD, 64 runs (170 atoms): 2,168 to 5,358 s each on 4 vCPUs (AMD EPYC, Intel Xeon).", "r²SCAN relaxation, 128 runs (170 atoms): 112 to 1,341 s each on 16 vCPUs (AMD EPYC, Intel Xeon).", "HSE06 single point, 4 runs (170 atoms): 652 to 922 s each on 16 vCPUs (AMD EPYC, Intel Xeon)."]}